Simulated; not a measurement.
{"layers_of": "I", "formula": "I", "series": "Only the coverage changes.", "face": "TiSi(210)", "about": "Part of a network of reactions for the thermal atomic layer deposition of TiSi on itself. The slab was cut from the crystal at rev-vdW-DF2's lattice (a = 6.520, b = 3.632, c = 4.994 Å), and is 8.2 Å thick, with its lowest 56% of atoms held and Si outermost. In rev-vdW-DF2 it had the lowest surface energy of 38 endings of 9 low-index faces that aren't polar, each in its smallest cell, at chemical potentials midway between those of the film's equilibria with its two neighbouring solids. In rev-vdW-DF2's tests of this slab with Cl, CO and an adatom, a finer k-mesh than the energies' moved an energy of adsorption by up to 0.005 eV (0.3%), a wider cell (where the site was the same) by 0.006 eV (0.4%), and more held layers by 0.03 eV (1.6%), where the percentages are of those energies' mean size.", "method": "Plane-wave PAW DFT in our DFT code. rev-vdW-DF2 made the structures and vibrations, from starts that learned potentials proposed, and r²SCAN+rVV10, optB88-vdW and RPBE are single points on those structures. optB88-vdW is close kin to rev-vdW-DF2, so their agreement shows little. RPBE has no dispersion, so it binds large fragments too weakly, to the slab and to each other. A star marks what is adsorbed. Energies are electronic, with no zero-point energy unless they say so. PET-MAD ran with D3 dispersion. The slab is Ti32Si32, with its lowest 36 atoms held, in a cell of 0.97 nm² by 25 Å, with a dipole correction. Its k-mesh is 2×2 shifted for structures and 3×3 shifted for energies, which are extrapolated from a Gaussian smearing of 0.2 eV. Each energy had a search for lower electronic states. rev-vdW-DF2's also tested for a magnet, and the other methods have spin only where it found one. Each layer is the lowest that was found with every copy whole and touching the slab, and with no atom of the slab over about 1.8 Å from its site. It has to repeat with the cell, so an order that doesn't fit is missed. Copies may not come within bonding distance, of about 1.25 single bonds, except by metal, Si or B atoms, or as bare P. Nothing here tests a layer against breaking up, or against a compound of the film.", "known_errors": ["Against 9 binding energies of H, O and small molecules on Ru, Rh and Ir, derived from measurements, the mean absolute error was 0.33 eV (29% of the mean size) in rev-vdW-DF2, 0.49 (43%) in r²SCAN+rVV10, 0.33 (29%) in optB88-vdW and 0.29 (25%) in RPBE. In rev-vdW-DF2, all of them were too strong. RPBE's error is mostly that of NH₃ and two alkanes, which it binds too weakly or not at all. In rev-vdW-DF2, 7 differences between them of over 0.2 eV (0.61 on average) were 25% off, and 100% had the right sign. So rev-vdW-DF2 missed our pass mark (0.2 eV and 25%, with differences under 50% off and 85% right in sign). Trends between faces are barely tested. No measured case had a halogen, a precursor or a large ligand, or was on Mo or a compound.", "Against the 7 densest layers seen in vacuum on Ru and Rh, the mean absolute error was 0.10 of a layer (17% of the mean size) in rev-vdW-DF2, 0.14 (23%) in r²SCAN+rVV10, 0.10 (17%) in optB88-vdW and 0.08 (14%) in RPBE. Ours end where one more molecule binds by under 30 kT, partly at assumed temperatures, and Cl's and Br's were 56% and 31% too dense in rev-vdW-DF2, though slow sticking may limit the measured ones. Against 2 measured falls of binding with coverage on Ru, the mean absolute error was 0.18 eV (41% of the mean size) in rev-vdW-DF2, 0.15 (34%) in r²SCAN+rVV10, 0.18 (40%) in optB88-vdW and 0.07 (16%) in RPBE. So rev-vdW-DF2 met our pass mark (20% in the layers, and 0.2 eV and 50% in the falls). No measured case was of a large ligand, or on Mo or a compound.", "For 42 random fragments and faces, a search twice as long from another seed differed by 0.010 eV a copy on average over 216 counts (4% of their mean change with coverage), and 0.24 at worst, where no atom of the slab had moved by over 0.8 Å. Where one had, it was 0.037 eV a copy on average over 69 counts (11% of their mean change with coverage), and 0.23 at worst.", "In 54 random cases with no spin in the narrower cells, VASP's r²SCAN+rVV10 gave the changes in a copy's mean energy with coverage within 0.011 eV of this program's on average (2.4% of their mean size), and 0.05 eV at worst."], "search": "At each count the learned potential PET-MAD began 64 to 80 relaxations, of ordered and random arrangements and of changes to the lowest. Another learned potential also ranked the lowest, with short anneals. DFT relaxed up to 5 of each count, and a lower one may exist.", "reaction": "½ I2(g) → I*", "how_to_read": "A further copy's energy is the mean for those added since the row before. Structures have z from the clean slab's highest atom. Only the last listed copy vibrates, with everything else still, and it needn't be a typical one.", "clean_face_in_rev-vdW-DF2": {"sides_Å": [[10.96, 0.0], [-4.55, 8.89]], "repeats_of_its_smallest_cell": 2, "work_function_eV": 4.59, "highest_atoms_Å": "Si 6.18 3.92 -0.66; Si 3.90 8.36 -0.66; Si 1.31 2.72 -0.66; Si -0.97 7.17 -0.66; Ti 3.59 3.91 -0.83; Ti 1.31 8.36 -0.83; Ti -0.22 0.63 -0.83; Ti -2.49 5.07 -0.83; Ti 5.59 6.35 -0.42; Ti 7.86 1.90 -0.42; Ti 0.66 5.27 -0.41; Ti 2.94 0.82 -0.42; Si 2.96 6.28 0.00; Si 5.24 1.83 0.00; Si -0.94 3.18 0.00; Si -3.21 7.63 0.00"}, "layers": [{"copies": 1, "per_nm²": 1.0, "each_further_copy_eV": {"rev-vdW-DF2": -1.6, "r²SCAN+rVV10": -1.65, "optB88-vdW": -1.6, "RPBE": -1.09, "range": "0.56 eV, 38% of their mean size (0.05 eV without RPBE)", "signs": "agree"}, "in_rev-vdW-DF2": {"copies_by_their_bonds": {"I to 2 Ti": 1}, "bonds_to_the_slab_Å": {"I–Ti": "2.83 to 3.03"}, "mean_bader_charge_e": -0.48, "work_function_eV": 4.72, "largest_move_of_a_slab_atom_Å": 0.2, "the_last_copy's_wavenumbers_cm-1": "35 48 105", "structure_Å": "I 9.43 1.03 1.95"}}, {"copies": 2, "per_nm²": 2.1, "each_further_copy_eV": {"rev-vdW-DF2": -1.62, "r²SCAN+rVV10": -1.67, "optB88-vdW": -1.62, "RPBE": -1.08, "range": "0.59 eV, 39% of their mean size (0.05 eV without RPBE)", "signs": "agree"}, "mean_of_all_copies_eV": {"rev-vdW-DF2": -1.61, "r²SCAN+rVV10": -1.66, "optB88-vdW": -1.61, "RPBE": -1.09}, "in_rev-vdW-DF2": {"copies_by_their_bonds": {"I to 1 Si and 2 Ti": 2}, "bonds_to_the_slab_Å": {"I–Si": "3.09 to 3.12", "I–Ti": "2.82 to 3.05"}, "to_the_nearest_other_copy_Å": "4.86", "mean_bader_charge_e": -0.46, "work_function_eV": 4.79, "largest_move_of_a_slab_atom_Å": 0.2, "the_last_copy's_wavenumbers_cm-1": "36 47 106", "structure_Å": "I 9.52 1.08 1.93; I 3.18 2.58 1.95"}}, {"copies": 3, "per_nm²": 3.1, "each_further_copy_eV": {"rev-vdW-DF2": -1.73, "r²SCAN+rVV10": -1.78, "optB88-vdW": -1.72, "RPBE": -1.14, "range": "0.64 eV, 40% of their mean size (0.06 eV without RPBE)", "signs": "agree"}, "mean_of_all_copies_eV": {"rev-vdW-DF2": -1.65, "r²SCAN+rVV10": -1.7, "optB88-vdW": -1.65, "RPBE": -1.11}, "in_rev-vdW-DF2": {"copies_by_their_bonds": {"I to 1 Si and 2 Ti": 3}, "bonds_to_the_slab_Å": {"I–Si": "3.00 to 3.09", "I–Ti": "2.83 to 3.03"}, "to_the_nearest_other_copy_Å": "4.83 to 4.98", "mean_bader_charge_e": -0.45, "work_function_eV": 4.78, "largest_move_of_a_slab_atom_Å": 0.22, "the_last_copy's_wavenumbers_cm-1": "35 49 105", "structure_Å": "I 9.57 1.21 1.91; I 7.22 5.63 1.93; I 3.23 2.62 1.94"}}, {"copies": 4, "per_nm²": 4.1, "each_further_copy_eV": {"rev-vdW-DF2": -1.74, "r²SCAN+rVV10": -1.8, "optB88-vdW": -1.74, "RPBE": -1.13, "range": "0.67 eV, 42% of their mean size (0.06 eV without RPBE)", "signs": "agree"}, "mean_of_all_copies_eV": {"rev-vdW-DF2": -1.67, "r²SCAN+rVV10": -1.72, "optB88-vdW": -1.67, "RPBE": -1.11}, "in_rev-vdW-DF2": {"copies_by_their_bonds": {"I to 1 Si and 2 Ti": 4}, "bonds_to_the_slab_Å": {"I–Si": "3.00 to 3.01", "I–Ti": "2.85 to 3.00"}, "to_the_nearest_other_copy_Å": "4.96", "mean_bader_charge_e": -0.45, "work_function_eV": 4.76, "largest_move_of_a_slab_atom_Å": 0.23, "the_last_copy's_wavenumbers_cm-1": "37 52 106", "structure_Å": "I 9.56 1.21 1.92; I 7.28 5.65 1.92; I 3.35 2.60 1.92; I 1.08 7.04 1.92"}}, {"copies": 5, "per_nm²": 5.1, "each_further_copy_eV": {"rev-vdW-DF2": -1.17, "r²SCAN+rVV10": -1.23, "optB88-vdW": -1.22, "RPBE": -0.61, "range": "0.62 eV, 59% of their mean size (0.06 eV without RPBE)", "signs": "agree"}, "mean_of_all_copies_eV": {"rev-vdW-DF2": -1.57, "r²SCAN+rVV10": -1.63, "optB88-vdW": -1.58, "RPBE": -1.01}, "in_rev-vdW-DF2": {"copies_by_their_bonds": {"I to 1 Si and 2 Ti": 3, "I to 1 Ti": 2}, "bonds_to_the_slab_Å": {"I–Si": "2.65 to 2.94", "I–Ti": "2.66 to 2.98"}, "to_the_nearest_other_copy_Å": "3.63 to 4.33", "mean_bader_charge_e": -0.42, "work_function_eV": 5.06, "largest_move_of_a_slab_atom_Å": 0.24, "the_last_copy_is_bonded": "I to 1 Si and 2 Ti", "the_last_copy's_wavenumbers_cm-1": "64 85 115", "structure_Å": "I 2.92 0.93 2.47; I 0.49 5.45 2.46; I 9.61 1.32 1.89; I 4.30 4.82 1.91; I -3.24 5.99 1.83"}}, {"copies": 6, "per_nm²": 6.2, "each_further_copy_eV": {"rev-vdW-DF2": -1.25, "r²SCAN+rVV10": -1.3, "optB88-vdW": -1.22, "RPBE": -0.49, "range": "0.81 eV, 76% of their mean size (0.08 eV without RPBE)", "signs": "agree"}, "mean_of_all_copies_eV": {"rev-vdW-DF2": -1.52, "r²SCAN+rVV10": -1.57, "optB88-vdW": -1.52, "RPBE": -0.92}, "in_rev-vdW-DF2": {"copies_by_their_bonds": {"I to 1 Si and 2 Ti": 4, "I to 1 Ti": 2}, "bonds_to_the_slab_Å": {"I–Si": "2.65 to 2.92", "I–Ti": "2.67 to 2.97"}, "to_the_nearest_other_copy_Å": "3.63 to 3.81", "mean_bader_charge_e": -0.41, "work_function_eV": 4.95, "largest_move_of_a_slab_atom_Å": 0.22, "the_last_copy_is_bonded": "I to 1 Si and 2 Ti", "the_last_copy's_wavenumbers_cm-1": "45 83 105", "structure_Å": "I 5.44 10.44 1.85; I 7.71 5.99 1.85; I -1.80 9.91 2.44; I 0.48 5.47 2.45; I 4.26 4.87 1.92; I 6.53 0.43 1.92"}}, {"copies": 7, "per_nm²": 7.2, "each_further_copy_eV": {"rev-vdW-DF2": -1.18, "r²SCAN+rVV10": -1.19, "optB88-vdW": -1.17, "RPBE": -0.4, "range": "0.79 eV, 80% of their mean size (0.02 eV without RPBE)", "signs": "agree"}, "mean_of_all_copies_eV": {"rev-vdW-DF2": -1.47, "r²SCAN+rVV10": -1.52, "optB88-vdW": -1.47, "RPBE": -0.85}, "in_rev-vdW-DF2": {"copies_by_their_bonds": {"I to 1 Si and 2 Ti": 3, "I to 1 Ti": 2, "I to 1 Si and 1 Ti": 1, "I to 2 Ti": 1}, "bonds_to_the_slab_Å": {"I–Si": "2.64 to 2.98", "I–Ti": "2.67 to 2.99"}, "to_the_nearest_other_copy_Å": "3.69 to 3.88", "mean_bader_charge_e": -0.39, "work_function_eV": 4.98, "largest_move_of_a_slab_atom_Å": 0.34, "the_last_copy_is_bonded": "I to 2 Ti", "the_last_copy's_wavenumbers_cm-1": "64 76 107", "structure_Å": "I 2.03 9.15 1.97; I -2.08 8.37 2.35; I 4.97 6.75 2.46; I -0.82 1.49 1.78; I 0.71 5.33 2.44; I 3.68 2.92 1.79; I 7.67 4.23 1.86"}}, {"copies": 8, "per_nm²": 8.2, "each_further_copy_eV": {"rev-vdW-DF2": 0.72, "r²SCAN+rVV10": 0.86, "optB88-vdW": 0.76, "RPBE": 1.37, "range": "0.65 eV, 70% of their mean size (0.14 eV without RPBE)", "signs": "agree"}, "mean_of_all_copies_eV": {"rev-vdW-DF2": -1.2, "r²SCAN+rVV10": -1.22, "optB88-vdW": -1.19, "RPBE": -0.57}, "in_rev-vdW-DF2": {"copies_by_their_bonds": {"I to 1 Si and 2 Ti": 3, "I to 1 Si and 1 Ti": 2, "I to 1 Ti": 2, "I to 1 Si and 3 Ti": 1}, "bonds_to_the_slab_Å": {"I–Si": "2.65 to 3.11", "I–Ti": "2.68 to 3.30"}, "to_the_nearest_other_copy_Å": "3.39 to 3.73", "mean_bader_charge_e": -0.37, "work_function_eV": 5.16, "largest_move_of_a_slab_atom_Å": 0.47, "the_last_copy_is_bonded": "I to 1 Si and 2 Ti", "the_last_copy's_wavenumbers_cm-1": "69 84 133", "structure_Å": "I 7.53 4.76 1.79; I 3.77 2.82 1.74; I 4.44 6.80 2.33; I -2.61 8.48 2.60; I 0.92 4.49 2.63; I 6.96 1.44 2.96; I -0.83 1.44 1.71; I 0.63 7.73 1.69"}}], "denser_layers": "With 9 copies PET-MAD's relaxations left no such layer: two copies came within bonding distance (64 starts). DFT didn't try that count. So the last row is where the search ended, and a real layer may saturate before or after it.", "unevenness": "In rev-vdW-DF2 these counts lie above patches of a thinner and a denser layer: 2 (0.12 eV a cell). Either the copies gather into islands, or the cell or the search missed a lower arrangement.", "whether_the_methods_agree_on_further_copies": {"margin_eV": 0.05, "on_each_member's_sign": {"agree": 8, "disagree": 0}, "on_each_pair's_order": {"agree": 21, "disagree": 1, "too_close_to_tell": 6}}, "run_times": ["a search for a fragment's layers with the learned potential PET-MAD (74 atoms): 807 s on 16 vCPUs (Intel Xeon).", "anneals by molecular dynamics, and relaxations with a learned potential, and not DFT, 8 runs (65 to 72 atoms): 77 to 173 s each on one shared H100.", "relaxations with a learned potential, and not DFT, 8 runs (65 to 72 atoms): 1 to 2 s each on one shared H100.", "rev-vdW-DF2 relaxation of a slab in our DFT code, 31 runs (64 to 72 atoms): 32 to 174 s each on 16 vCPUs (AMD EPYC, Intel Xeon).", "rev-vdW-DF2 single point on a slab in our DFT code, with a search for lower electronic states, 10 runs (64 to 72 atoms): 60 to 303 s each on 16 vCPUs (AMD EPYC, Intel Xeon).", "r²SCAN+rVV10 single point on a slab in our DFT code, with a search for lower electronic states, 9 runs (64 to 72 atoms): 113 to 363 s each on 16 vCPUs (AMD EPYC, Intel Xeon).", "optB88-vdW single point on a slab in our DFT code, with a search for lower electronic states, 9 runs (64 to 72 atoms): 27 to 161 s each on 16 vCPUs (AMD EPYC, Intel Xeon).", "RPBE single point on a slab in our DFT code, with a search for lower electronic states, 9 runs (64 to 72 atoms): 26 to 114 s each on 16 vCPUs (AMD EPYC, Intel Xeon).", "rev-vdW-DF2 force constants of an adsorbate by finite differences in our DFT code, 8 runs (65 to 72 atoms): 51 to 155 s each on 16 vCPUs (AMD EPYC, Intel Xeon)."]}